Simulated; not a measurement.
{"material": "amorphous Ge₃₅As₂₄Se₄₁", "family": "selector and phase-change alloys", "design": {"base": "Se", "second": "Ge", "second_percent": 35, "third": "As", "third_percent": 24, "fourth": null, "fourth_percent": 0}, "nominal_atomic_percent": {"As": 24.0, "Ge": 35.0, "Se": 41.0}, "method": "One cell of this glass, which learned potentials quenched from the melt and DFT then relaxed. One cell's values scatter about the glass's. The melts were cooled under a load, which was chosen to bring six trial glasses near their measured densities. So fast a quench leaves more disorder than a real glass has, and the composition may really crystallise or unmix. VASP then calculated the cells in r²SCAN+rVV10 at one k-point, without spin. A cell counts as relaxed if no force is over 0.15 eV/Å. A learned potential proposes how the ions follow a strain or a field, and directions in which it slides are pinned. That can leave one cell's modulus a fifth too high. The moduli are Voigt's averages, an upper bound. Neighbours are counted within 0.4 Å of the sum of their covalent radii but not across four-membered rings, and their means are over the atoms. The mean bond length averages each kind of bond's median. The formation energy is from the elements' crystals and molecules, whose runs had their own cutoff and k-meshes, with no correction. The electrons' responses are plain r²SCAN's. The spectrum is of independent electrons on a finer mesh, with the empty bands raised by HSE06's shift. Tauc's line is fitted where α is 100,000 to 400,000 per cm. The index is at 1550 nm, from that spectrum alone. The index leaves out the defects' absorption, below the Tauc gap or under 0.25 eV in r²SCAN. A nearly gapless cell's index can be a fifth from the others'.", "check_against_measurements": {"summary": "Against measurements on chalcogenide films and glasses, this method's mean error, and its root-mean-square error in a change, were: density 3% low and 4% (32 cases, and 1 with no value); Young's modulus 14% low and 20% (32 cases); index 7% high and 11% (18 cases); dielectric constant κ 4% high and 24% (8 cases, and 2 with no value); Tauc gap 22% low and 29% (27 cases). Over amorphous materials of all sorts, they were 1% high and 2% for 50 bond lengths, and 1% high and 13% for 53 coordination numbers. Between like materials the Tauc gap did no better than predicting no change. There were too few cases to judge dielectric constant κ. No formation energy or thermal conductivity was compared.", "properties": {"density": {"bar": "met", "least_change_taken_as_resolved": "10%"}, "Young's modulus": {"bar": "missed, with an error in a change of 20%, against a bar of 13% and 44% for predicting no change", "least_change_taken_as_resolved": "22%"}, "refractive index": {"bar": "missed, with an error in a change of 11%, against a bar of 3.5% and 22% for predicting no change", "least_change_taken_as_resolved": "13%"}, "mean bond length": {"bar": "missed, with an error in a change of 2.7% among films, against a bar of 2% and 22% for predicting no change", "least_change_taken_as_resolved": "4%"}, "mean coordination number": {"bar": "missed, with an error in a change of 13% (15% among films), against a bar of 10% and 69% for predicting no change", "least_change_taken_as_resolved": "17%"}}, "failed": {"Tauc gap, between like materials": "an error in a change of 29%, against a bar of 9% and 24% for predicting no change"}}, "atoms_in_the_cell": {"As": 24, "Ge": 35, "Se": 41}, "density_g_per_cm3": 4.644, "youngs_modulus_gpa": 28.226, "mean_coordination": 2.96, "mean_bond_length_angstrom": 2.441, "formation_energy_ev_per_atom": -0.08, "static_dielectric_constant": 14.755, "refractive_index": 3.228, "tauc_gap_ev": 1.122, "bulk_modulus_gpa": 19.77, "shear_modulus_gpa": 11.183, "electronic_dielectric_constant": 9.465, "hse06_gap_between_levels_at_gamma_ev": 1.264, "failures": [], "structure_from_the_learned_potential": {"cubic_cell_side_angstrom": 14.039, "positions_angstrom": {"As": [[11.295, 10.467, 8.416], [7.143, 13.2, 10.105], [5.127, 0.572, 7.139], [5.196, 13.872, 13.034], [9.857, 3.265, 13.746], [13.111, 11.205, 9.946], [5.132, 1.288, 2.245], [12.771, 8.049, 11.304], [11.424, 11.942, 11.606], [4.969, 3.141, 0.621], [2.653, 5.198, 6.609], [11.783, 3.861, 3.938], [7.085, 2.966, 9.744], [5.726, 5.435, 1.142], [2.48, 4.248, 3.507], [8.28, 1.192, 10.92], [2.762, 7.506, 3.367], [2.704, 7.574, 5.868], [4.718, 13.606, 10.617], [6.563, 1.838, 12.621], [11.291, 9.655, 12.585], [7.557, 1.251, 2.738], [9.683, 11.708, 9.843], [0.94, 8.883, 0.127]], "Ge": [[2.674, 3.64, 1.113], [5.017, 1.668, 9.352], [3.36, 5.889, 8.981], [9.204, 7.065, 13.107], [12.976, 10.283, 0.17], [2.097, 10.387, 12.58], [11.1, 8.255, 9.458], [8.141, 9.915, 10.654], [8.833, 3.111, 8.061], [13.885, 9.604, 3.839], [4.614, 9.139, 11.26], [13.538, 13.307, 8.625], [7.452, 11.711, 3.212], [12.482, 3.089, 8.889], [7.229, 12.557, 12.527], [4.4, 5.752, 3.123], [0.282, 10.916, 6.017], [10.308, 4.2, 1.967], [0.367, 5.165, 7.439], [4.478, 4.28, 11.992], [3.82, 2.263, 4.153], [1.604, 10.128, 2.148], [8.213, 1.384, 0.331], [13.193, 7.241, 6.793], [12.28, 7.232, 1.831], [6.5, 9.392, 5.569], [9.627, 3.335, 5.09], [12.195, 3.853, 12.519], [13.956, 12.558, 0.173], [5.108, 7.343, 6.239], [13.457, 1.928, 1.384], [8.076, 12.276, 6.632], [3.941, 6.916, 14.007], [9.852, 9.686, 4.923], [2.763, 13.836, 6.744]], "Se": [[9.552, 12.181, 4.537], [12.942, 12.836, 6.337], [1.601, 0.352, 8.747], [2.607, 11.46, 6.281], [8.287, 4.759, 12.802], [1.312, 12.508, 2.128], [12.391, 0.33, 14.018], [10.438, 3.98, 9.656], [12.469, 1.602, 3.553], [2.362, 9.253, 10.5], [5.903, 11.739, 5.323], [13.113, 4.224, 0.815], [7.652, 10.222, 12.958], [9.918, 6.582, 2.053], [4.375, 10.469, 13.227], [13.191, 3.257, 6.638], [3.787, 9.634, 2.909], [11.679, 6.401, 12.77], [6.077, 5.781, 4.765], [8.919, 7.632, 10.379], [5.242, 2.693, 6.021], [7.719, 9.126, 3.491], [12.085, 0.856, 9.644], [0.024, 4.667, 9.79], [1.969, 0.922, 4.821], [8.064, 3.579, 3.196], [5.349, 6.932, 11.887], [8.626, 4.911, 6.52], [9.591, 1.415, 6.502], [8.383, 9.704, 7.05], [10.986, 6.918, 7.49], [2.305, 5.052, 13.184], [5.667, 6.548, 8.375], [13.429, 7.268, 4.355], [6.002, 10.095, 9.579], [3.346, 3.377, 9.867], [0.148, 9.195, 7.735], [1.695, 1.491, 0.889], [1.242, 12.598, 12.237], [11.895, 9.874, 2.364], [9.044, 13.255, 13.934]]}}, "structure_relaxed_by_dft": {"cubic_cell_side_angstrom": 13.941, "positions_angstrom": {"As": [[11.341, 10.367, 8.089], [7.274, 13.17, 10.284], [5.276, 0.671, 7.275], [5.442, 13.736, 13.259], [9.961, 3.354, 13.405], [13.062, 11.165, 9.729], [4.952, 1.207, 2.306], [12.637, 8.047, 10.977], [11.202, 11.921, 11.24], [4.846, 3.002, 0.577], [2.667, 5.226, 6.473], [11.582, 3.792, 3.806], [7.229, 2.936, 10.074], [5.756, 5.218, 1.118], [2.465, 4.256, 3.628], [8.5, 1.159, 11.186], [2.682, 7.448, 3.219], [2.681, 7.593, 5.706], [4.877, 13.57, 10.844], [7.145, 1.558, 13.238], [11.071, 9.65, 12.166], [7.247, 0.936, 3.056], [9.584, 11.579, 9.398], [0.744, 8.842, 0.192]], "Ge": [[2.569, 3.639, 1.155], [5.173, 1.709, 9.52], [3.347, 5.924, 8.842], [9.234, 7.137, 13.267], [12.661, 10.186, 13.902], [2.007, 10.226, 12.531], [10.982, 8.163, 9.123], [8.011, 9.805, 10.261], [8.82, 3.066, 8.215], [13.079, 9.759, 3.975], [4.58, 9.034, 11.098], [13.561, 13.296, 8.505], [7.288, 11.988, 3.045], [12.491, 3.089, 8.79], [7.304, 12.248, 12.654], [4.414, 5.725, 3.074], [0.785, 10.834, 5.962], [10.045, 4.023, 1.855], [0.361, 5.167, 7.235], [4.588, 4.239, 11.962], [3.762, 2.204, 4.247], [1.075, 10.069, 2.347], [8.855, 0.824, 1.011], [13.087, 7.189, 6.559], [12.048, 7.199, 1.746], [6.352, 9.565, 5.406], [9.476, 3.268, 5.128], [12.275, 4.048, 12.503], [13.615, 12.46, 0.06], [5.095, 7.472, 6.069], [13.308, 1.867, 1.367], [8.137, 12.266, 6.436], [4.048, 6.853, 13.891], [9.65, 9.685, 4.437], [2.917, 13.791, 7.047]], "Se": [[9.518, 12.218, 4.224], [13.176, 12.758, 6.235], [1.57, 0.683, 8.823], [2.784, 11.428, 7.296], [8.366, 4.942, 12.68], [0.845, 12.474, 2.131], [12.214, 0.439, 13.716], [10.5, 4.057, 9.616], [12.218, 1.487, 3.478], [2.28, 8.967, 10.506], [5.808, 11.887, 5.347], [13.179, 4.201, 0.953], [7.467, 9.849, 12.584], [9.647, 6.435, 1.934], [4.322, 10.325, 13.088], [13.15, 3.182, 6.514], [3.398, 9.748, 2.966], [11.691, 6.525, 12.664], [6.223, 6.055, 4.54], [8.837, 7.582, 10.028], [5.124, 2.775, 6.133], [7.322, 9.364, 3.165], [12.052, 0.886, 9.571], [0.101, 4.745, 9.604], [2.171, 0.535, 4.881], [7.916, 3.319, 3.198], [5.456, 6.858, 11.767], [8.306, 4.721, 6.601], [9.587, 1.397, 6.627], [8.38, 9.647, 6.72], [10.857, 6.826, 7.153], [2.375, 5.066, 13.043], [5.642, 6.576, 8.19], [13.306, 7.238, 4.167], [5.813, 10.091, 9.31], [3.48, 3.443, 9.811], [0.158, 9.017, 7.704], [1.68, 1.419, 1.053], [1.187, 12.442, 12.142], [11.297, 9.635, 1.873], [8.931, 12.347, 0.451]]}}, "run_times": ["melt and quench on a learned NEP in LAMMPS, and an anneal on PET-MAD-S 1.6, 6 runs (100 atoms): 1,101 to 1,367 s each on 4 vCPUs (AMD EPYC).", "r²SCAN+rVV10 relaxation in VASP, 6 runs (100 atoms): 531 to 1,602 s each on 16 vCPUs (AMD EPYC, Intel Xeon).", "r²SCAN response to a field in VASP, 4 runs (100 atoms): 1,903 to 8,130 s each on 16 vCPUs (AMD EPYC).", "r²SCAN+rVV10 force constants in VASP, 3 runs (100 atoms): 589 to 671 s each on 16 vCPUs (AMD EPYC).", "r²SCAN+rVV10 elastic constants in VASP, 6 runs (100 atoms): 697 to 1,219 s each on 16 vCPUs (AMD EPYC, Intel Xeon).", "HSE06 levels in VASP, 4 runs (100 atoms): 166 to 264 s each on 16 vCPUs (AMD EPYC).", "r²SCAN optical spectrum in VASP, 4 runs (100 atoms): 421 to 676 s each on 16 vCPUs (AMD EPYC, Intel Xeon).", "r²SCAN+rVV10 force constants in VASP, with no result: 452 s on 16 vCPUs (AMD EPYC)."]}